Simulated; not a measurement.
{"formula": "CaAu3InAl", "space_group": "C2/c", "property": "plasma frequency and Fermi velocity", "method": {"name": "r²SCAN", "program": "The DFT code and BoltzTraP2 26.3.1", "known_error": "In our tests on 28 metals, its plasma frequencies missed the measured ones by 13% in the median and were mostly too high, most of all in the magnets Fe and FeSn, at 1.7 and 2.6 times the measured."}, "notes": ["BoltzTraP2 interpolated the bands from 15324 irreducible k-points. The sums over the Fermi surface are at 300 K, without spin–orbit coupling. The plasma frequency is Drude's, unscreened. All electrons are taken to have one mean free path λ, which isn't calculated. Correlations that make electrons heavier are left out."], "values": {"plasma_frequency_eV": 4.34, "rms_fermi_velocity_1e5_m_per_s": 6.73, "resistivity_times_mean_free_path_1e-16_ohm_m2": 19.1, "lowest_plasma_frequency_eV": 3.01, "highest_plasma_frequency_eV": 5.96, "resistivity_times_mean_free_path_along_best_axis_1e-16_ohm_m2": 11.0, "resistivity_times_mean_free_path_along_worst_axis_1e-16_ohm_m2": 32.8}, "structure": {"cell": {"a": 6.398, "b": 14.171, "c": 6.042, "beta": 108.27}, "sites": [["Ca", "4e", 0, 0.2303, 0.25], ["Au", "4e", 0, 0.8045, 0.25], ["Au", "8f", 0.2131, 0.4252, 0.4244], ["In", "4e", 0, 0.6096, 0.25], ["Al", "4e", 0, 0.988, 0.25]], "relaxed_in": "r²SCAN", "starting_structure": "a calculated one from the Alexandria database"}, "ground_state": {"method": "r²SCAN", "program": "dft", "energy_above_hull_meV_per_atom": 97, "magnetic_order": "none"}, "notes_on_the_results": {"notes": ["The plasma frequency is 5.96 eV at 7° from [10−1], 3.45 at 10° from [101] and 3.01 along b, with a root mean square of 4.34. On their own k-mesh, these sums have 0.35 states per eV and atom at the Fermi level.", "The resistivity times λ is 11.0 × 10⁻¹⁶ Ω m² at 10° from [10−1], 28.1 at 13° from [101] and 32.8 along b, with a harmonic mean of 19.1."]}, "run_times": {"this_property": ["r²SCAN single point with band energies, 29 runs (12 atoms, 192 k-points): from 27 s (bands at 104 k-points) to 77 s (bands at 320 k-points) on 16 vCPUs, summing to 25 min.", "BoltzTraP2, band interpolation and Boltzmann transport, 4 runs (12 atoms, 6 bands): from 7 s (104 irreducible k-points) to 23 s (1,788 irreducible k-points) on 4 vCPUs (AMD EPYC), summing to 48 s.", "BoltzTraP2, band interpolation and Boltzmann transport, 2 runs (12 atoms, 6 bands): 2.3 min (5,314 irreducible k-points) and 15 min (15,324 irreducible k-points) on 32 vCPUs.", "Together these used 16 vCPU-hours."]}}